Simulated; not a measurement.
{"formula": "ScRuRhIn", "space_group": "F-43m", "property": "plasma frequency and Fermi velocity", "method": {"name": "r²SCAN", "program": "The DFT code and BoltzTraP2 26.3.1", "known_error": "In our tests on 28 metals, its plasma frequencies missed the measured ones by 13% in the median and were mostly too high, most of all in the magnets Fe and FeSn, at 1.7 and 2.6 times the measured."}, "notes": ["BoltzTraP2 interpolated the bands from 120 irreducible k-points. The sums over the Fermi surface are at 300 K, without spin–orbit coupling. The plasma frequency is Drude's, unscreened. All electrons are taken to have one mean free path λ, which isn't calculated. Correlations that make electrons heavier are left out."], "caution": "The crystal's structure or ground state is in some doubt; see the notes after the results.", "values": {"plasma_frequency_eV": 4.87, "rms_fermi_velocity_1e5_m_per_s": 4.89, "resistivity_times_mean_free_path_1e-16_ohm_m2": 10.5}, "structure": {"cell": {"a": 6.398}, "sites": [["Sc", "4a", 0, 0, 0], ["Ru", "4c", 0.25, 0.25, 0.25], ["Rh", "4d", 0.75, 0.75, 0.75], ["In", "4b", 0.5, 0.5, 0.5]], "relaxed_in": "r²SCAN", "starting_structure": "a calculated one from the Alexandria database"}, "ground_state": {"method": "r²SCAN", "program": "dft", "energy_above_hull_meV_per_atom": 24, "magnetic_order": "none"}, "notes_on_the_results": {"notes": ["On their own k-mesh, these sums have 0.62 states per eV and atom at the Fermi level.", "The remaining notes are on the crystal's structure and ground state.", "Another structure of this formula, one from Alexandria in space group Pmmm, lies 22 meV per atom below the crystal."]}, "run_times": {"this_property": ["r²SCAN single point with band energies, 3 runs (4 atoms, 9×9×9 k-mesh): from 9 s (bands at 47 k-points) to 24 s (bands at 320 k-points) on 4 vCPUs (Intel Xeon), summing to 50 s.", "BoltzTraP2, band interpolation and Boltzmann transport, 2 runs (4 atoms, 3 bands): 6 s (120 irreducible k-points) and 7 s (47 irreducible k-points) on 4 vCPUs (AMD EPYC).", "Together these used 4.2 vCPU-minutes."]}}